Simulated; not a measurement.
{"material": "amorphous SiO₂/largely crystalline HfO₂ with an oxide layer of 50% Dy and 50% Ga", "family": "dipole layers between amorphous silica and largely crystalline hafnia", "design": {"dopant": "Ga", "codopant": "Dy", "share": 50}, "added_cations_1e14_per_cm2": {"Dy": 3.63, "Ga": 3.63}, "method": "Learned potentials made this structure. NEP89 quenched the two films, and PET-MAD relaxed them, and then, with every mass set to 25 u, melted the middle of the stack at 5000 K, held it at 3200 K for 4.5 ps, cooled it to 1400 K in 9 ps and then to 100 K, and relaxed it. r²SCAN in our DFT code at 500 eV (PAW, Γ point, dipole correction) then relaxed it for up to 12 steps, towards 0.12 eV/Å. Atoms tagged 0 stayed where the potentials put them, and those tagged 2 moved as one body. The undoped stacks' and crystalline oxides' values were calculated beforehand in our DFT code, with the same PAW files. A threshold shift is the vacuum step of a blank, which is the same stack with a layer of HfO₂, less this stack's. The learned potential is poor for open 4f shells, so it melted Y in place of Dy, and only the DFT relaxation tells the two apart. There Dy is trivalent, with its 4f electrons held in the core, so their levels are left out of the gap.", "check_against_measurements": "This method missed its check: for six elements, differences between mean shifts were 0.32 V off, where 0.25 was allowed and predicting no change gives 0.44. That supports a large change's direction, and not its size. The other quantities are unchecked. Measured with Dy alone, in other stacks: about −0.25 V from a 1 nm cap, of which an unknown share reached the interface (Van Elshocht et al., Journal of Vacuum Science and Technology B 27, 209, 2009). No measured shift was compared for Ga.", "limits": "There is no silicon channel, gate metal or fixed charge, and the layer was put at the interface by hand. The potentials have no explicit long-range electrostatics. PET-MAD's energies favour large dipoles more than r²SCAN's do, so it probably exaggerates differences between layers. The slab's free faces can set its gap. The melt's height is fixed by an assumed volume for each oxide, which the added thickness mostly repeats.", "note": "This is one small glass. Its step scatters from glass to glass by 0.6 to 1.2 V, depending on the layer, so only the mean of many is a prediction. A state's shares are as our DFT code divides it among the atoms, and another division would give other shares.", "caution": "Some of these results are doubtful; see the notes after them.", "zero_of_the_shifts": "The blank only adds HfO₂ to HfO₂, which should shift nothing, yet its vacuum step lies 0.26 ± 0.05 V from that of the stack with no layer, for an unknown cause. So the zero of these shifts is unsure by about that much, and those from the blank were mostly more negative than the measured ones. This layer's mean shift is negative from the blank and positive from the stack with no layer, so the calculation doesn't show which way it moves a threshold.", "threshold_shift_of_all_cells_V": {"mean": -0.204, "standard_error": 0.069, "cells": 127, "mean_from_the_stack_with_no_layer": 0.061}, "r2SCAN": {"vacuum_step_hafnia_less_silica_eV": -1.305, "slab_gap_eV": 3.844, "highest_filled_state_shares": {"O": 0.95, "Si": 0.01, "Hf": 0.02, "Ga": 0.0, "Dy": 0.02}, "lowest_empty_state_shares": {"O": 0.39, "Si": 0.0, "Hf": 0.61, "Ga": 0.0, "Dy": 0.0}, "threshold_shift_V": -0.22, "largest_force_left_eV_per_angstrom": 0.06, "dopants": {"Dy": {"effective_coordination_number": 4.35, "oxygen_bond_angstrom": 2.206, "share_of_its_oxygens_on_Si": 0.36, "share_of_its_oxygens_on_Hf": 0.5}, "Ga": {"effective_coordination_number": 3.97, "oxygen_bond_angstrom": 1.866, "share_of_its_oxygens_on_Si": 0.21, "share_of_its_oxygens_on_Hf": 0.64}}, "Si_O_Si_bridges": 44, "oxygens_on_one_Si": 8, "O_O_bonds": 0}, "structure_from_the_learned_potentials": {"cell_angstrom": [10.5, 10.5, 29.0], "elements": "O Si Si O O O Si O O O O Si O Si Si O Si Si O O O Si Si O O O O O O O O O Si O O O Si Si O O O Si O O O O Si O Si O Si O O O O Si O O Si Si O O Si Si O O Si O Si O O O Hf O O Hf O O Hf O O O Hf Hf Hf O O Hf O O Hf O O Hf O O O Hf O O O O O O Hf Hf O O O O O O O O O O O Hf Hf O O O O O O Hf Hf O O Hf O O Hf Hf Hf O O O O Hf O Hf Hf Hf O Ga Ga O O O O O Ga Dy O O O Dy O Ga O Dy Dy O", "tags": "11011110011110101111101110110111100101000000001100000110011111001001000012212211222112212211122211111112211121121222122111212212221122222111122111111111111111111111", "positions_angstrom": [[1.726, 2.568, 9.489], [1.606, 7.905, 9.481], [0.545, 3.571, 8.923], [0.053, 2.879, 12.768], [0.03, 4.555, 10.081], [8.313, 3.539, 12.062], [4.309, 3.007, 12.832], [4.433, 6.752, 5.336], [5.133, 9.379, 5.832], [8.885, 9.729, 10.822], [4.867, 5.54, 9.575], [9.987, 6.009, 10.604], [8.549, 0.993, 12.681], [8.955, 9.348, 6.973], [4.205, 0.239, 11.852], [5.259, 4.156, 5.392], [0.756, 9.219, 14.485], [8.683, 9.881, 12.454], [3.997, 9.315, 12.604], [4.532, 2.058, 9.588], [10.004, 5.967, 12.194], [8.358, 6.497, 8.226], [2.78, 8.233, 12.291], [6.981, 5.861, 11.966], [3.295, 3.28, 11.555], [4.256, 7.725, 7.774], [8.608, 6.321, 9.809], [1.555, 0.057, 14.884], [6.817, 6.023, 8.15], [5.765, 3.59, 12.456], [7.509, 8.957, 13.065], [4.548, 1.371, 12.949], [5.686, 0.878, 9.441], [9.848, 2.943, 7.949], [9.446, 10.3, 8.187], [2.881, 0.749, 11.046], [4.066, 5.213, 5.77], [3.054, 2.222, 10.348], [5.896, 3.523, 7.803], [5.955, 1.586, 5.877], [10.474, 4.151, 5.66], [6.244, 3.152, 6.257], [1.408, 8.662, 8.01], [2.59, 8.597, 5.769], [10.284, 9.016, 6.047], [8.441, 7.936, 7.547], [6.949, 4.311, 11.647], [9.63, 1.669, 10.42], [6.064, 0.06, 6.491], [7.864, 3.404, 6.07], [1.165, 8.214, 6.477], [2.559, 4.74, 5.323], [1.379, 4.453, 7.826], [7.322, 1.021, 9.464], [9.881, 9.53, 13.595], [1.242, 4.994, 6.274], [0.971, 6.608, 6.306], [2.5, 6.576, 9.308], [9.309, 2.253, 11.96], [8.841, 0.421, 9.652], [5.382, 10.438, 10.753], [6.892, 3.996, 10.056], [9.262, 3.897, 6.734], [3.867, 6.323, 8.563], [2.263, 8.638, 10.792], [5.434, 0.229, 7.99], [4.122, 8.143, 6.176], [0.239, 7.332, 10.042], [6.134, 4.733, 8.864], [9.126, 5.378, 7.376], [7.634, 10.082, 6.334], [3.843, 5.244, 7.369], [0.322, 2.273, 18.496], [5.547, 7.676, 21.861], [5.546, 10.399, 21.667], [0.052, 4.519, 16.242], [9.047, 7.675, 21.859], [7.299, 5.189, 23.622], [0.153, 7.767, 17.82], [7.347, 6.358, 19.991], [9.049, 10.398, 21.668], [0.296, 2.748, 23.672], [9.047, 3.896, 23.249], [9.132, 5.06, 19.513], [7.315, 2.361, 18.331], [3.796, 5.19, 23.622], [9.045, 2.425, 21.859], [3.935, 7.418, 18.06], [3.796, 7.998, 23.674], [7.296, 2.748, 23.677], [8.979, 10.203, 19.52], [0.307, 0.982, 20.067], [0.302, 6.364, 20.013], [9.048, 9.145, 23.251], [0.297, 7.997, 23.674], [0.298, 10.44, 23.624], [0.17, 8.425, 15.8], [1.81, 5.03, 19.498], [9.286, 3.715, 17.817], [3.827, 8.941, 19.779], [5.528, 8.639, 17.931], [7.29, 1.071, 20.054], [9.036, 1.194, 18.13], [0.296, 5.19, 23.622], [2.047, 3.895, 23.248], [7.314, 7.593, 18.17], [2.106, 8.337, 18.081], [3.752, 5.972, 19.663], [7.297, 10.438, 23.624], [5.91, 5.974, 17.85], [7.401, 7.386, 16.097], [9.048, 5.149, 21.664], [7.304, 9.024, 19.729], [2.048, 10.398, 21.667], [5.547, 5.15, 21.666], [5.547, 2.424, 21.862], [7.476, 3.853, 19.682], [5.547, 3.896, 23.249], [7.296, 6.56, 22.148], [5.5, 6.086, 14.395], [9.054, 6.387, 17.958], [0.172, 9.006, 19.493], [2.047, 2.424, 21.859], [3.741, 0.978, 19.873], [3.797, 2.748, 23.675], [3.796, 1.309, 22.15], [5.734, 4.975, 19.575], [7.297, 7.997, 23.676], [2.046, 5.149, 21.666], [2.047, 9.145, 23.25], [0.215, 3.782, 19.902], [1.672, 0.668, 17.92], [0.296, 6.56, 22.148], [5.548, 9.146, 23.251], [0.295, 1.309, 22.149], [2.046, 7.676, 21.858], [3.797, 10.439, 23.625], [2.313, 3.265, 18.667], [0.822, 2.664, 16.42], [2.05, 9.944, 19.525], [5.851, 0.878, 18.003], [7.296, 1.31, 22.15], [3.796, 6.56, 22.148], [5.541, 10.08, 19.526], [3.798, 1.685, 16.565], [2.034, 1.236, 16.146], [5.639, 1.364, 16.144], [3.493, 6.616, 16.399], [6.626, 2.964, 16.48], [3.77, 3.63, 14.18], [6.61, 0.106, 15.384], [8.863, 8.99, 17.705], [3.803, 2.171, 18.429], [5.854, 7.383, 12.786], [1.071, 5.035, 14.599], [8.994, 4.743, 14.953], [5.202, 3.265, 18.831], [6.877, 5.243, 15.727], [1.68, 8.312, 13.487], [10.167, 4.597, 13.38], [1.036, 5.691, 17.632], [8.153, 9.231, 15.406], [3.256, 5.695, 14.483], [3.573, 6.854, 12.511]]}, "structure_after_r2SCAN": {"cell_angstrom": [10.5, 10.5, 29.0], "elements": "O Si Si O O O Si O O O O Si O Si Si O Si Si O O O Si Si O O O O O O O O O Si O O O Si Si O O O Si O O O O Si O Si O Si O O O O Si O O Si Si O O Si Si O O Si O Si O O O Hf O O Hf O O Hf O O O Hf Hf Hf O O Hf O O Hf O O Hf O O O Hf O O O O O O Hf Hf O O O O O O O O O O O Hf Hf O O O O O O Hf Hf O O Hf O O Hf Hf Hf O O O O Hf O Hf Hf Hf O Ga Ga O O O O O Ga Dy O O O Dy O Ga O Dy Dy O", "tags": "11011110011110101111101110110111100101000000001100000110011111001001000012212211222112212211122211111112211121121222122111212212221122222111122111111111111111111111", "positions_angstrom": [[1.726, 2.59, 9.504], [1.603, 7.91, 9.449], [0.545, 3.571, 8.923], [0.086, 2.781, 12.669], [0.017, 4.57, 10.059], [8.372, 3.49, 11.99], [4.337, 3.02, 12.824], [4.433, 6.752, 5.336], [5.133, 9.379, 5.832], [8.806, 9.686, 10.666], [4.873, 5.548, 9.574], [9.981, 6.03, 10.568], [8.528, 0.917, 12.577], [8.955, 9.348, 6.973], [4.194, 0.267, 11.868], [5.259, 4.156, 5.392], [0.665, 9.069, 14.255], [8.619, 9.809, 12.279], [3.939, 9.335, 12.581], [4.511, 2.071, 9.541], [9.986, 5.989, 12.149], [8.358, 6.497, 8.226], [2.771, 8.248, 12.15], [7.035, 5.798, 11.99], [3.372, 3.322, 11.521], [4.256, 7.725, 7.774], [8.593, 6.342, 9.804], [1.436, -0.066, 14.581], [6.817, 6.023, 8.15], [5.843, 3.507, 12.487], [7.416, 8.924, 12.865], [4.523, 1.38, 12.994], [5.672, 0.904, 9.43], [9.848, 2.943, 7.949], [9.446, 10.3, 8.187], [2.881, 0.803, 11.07], [4.066, 5.213, 5.77], [3.064, 2.252, 10.338], [5.896, 3.523, 7.803], [5.955, 1.586, 5.877], [10.474, 4.151, 5.66], [6.244, 3.152, 6.257], [1.408, 8.662, 8.01], [2.59, 8.597, 5.769], [10.284, 9.016, 6.047], [8.441, 7.936, 7.547], [6.984, 4.261, 11.64], [9.646, 1.629, 10.348], [6.064, 0.06, 6.491], [7.864, 3.404, 6.07], [1.165, 8.214, 6.477], [2.559, 4.74, 5.323], [1.379, 4.453, 7.826], [7.305, 1.074, 9.424], [9.831, 9.365, 13.324], [1.242, 4.994, 6.274], [0.971, 6.608, 6.306], [2.498, 6.576, 9.303], [9.332, 2.163, 11.89], [8.807, 0.431, 9.583], [5.377, 10.493, 10.766], [6.875, 3.975, 10.051], [9.262, 3.897, 6.734], [3.867, 6.323, 8.563], [2.258, 8.738, 10.685], [5.434, 0.229, 7.99], [4.122, 8.143, 6.176], [0.242, 7.345, 10.019], [6.134, 4.733, 8.864], [9.126, 5.378, 7.376], [7.634, 10.082, 6.334], [3.843, 5.244, 7.369], [0.124, 2.171, 18.134], [5.346, 7.589, 21.473], [5.344, 10.312, 21.279], [-0.13, 4.45, 15.962], [8.845, 7.588, 21.471], [7.097, 5.102, 23.234], [-0.021, 7.64, 17.565], [7.15, 6.265, 19.604], [8.848, 10.312, 21.28], [0.095, 2.662, 23.284], [8.845, 3.81, 22.861], [8.926, 4.95, 19.138], [7.141, 2.264, 17.951], [3.594, 5.103, 23.234], [8.843, 2.338, 21.471], [3.744, 7.361, 17.72], [3.594, 7.911, 23.286], [7.095, 2.661, 23.289], [8.782, 10.103, 19.15], [0.106, 0.893, 19.692], [0.094, 6.287, 19.619], [8.847, 9.059, 22.863], [0.096, 7.911, 23.286], [0.096, 10.353, 23.236], [0.043, 8.302, 15.548], [1.628, 4.922, 19.134], [9.084, 3.592, 17.481], [3.651, 8.864, 19.422], [5.351, 8.554, 17.565], [7.101, 0.983, 19.667], [8.85, 1.072, 17.737], [0.094, 5.103, 23.234], [1.846, 3.809, 22.86], [7.118, 7.495, 17.794], [1.911, 8.259, 17.776], [3.56, 5.887, 19.294], [7.095, 10.352, 23.236], [5.719, 5.876, 17.46], [7.233, 7.32, 15.726], [8.847, 5.062, 21.276], [7.108, 8.927, 19.367], [1.846, 10.312, 21.279], [5.346, 5.063, 21.278], [5.346, 2.338, 21.474], [7.264, 3.762, 19.297], [5.346, 3.809, 22.861], [7.095, 6.474, 21.76], [5.294, 6.067, 14.161], [8.86, 6.242, 17.555], [-0.019, 8.922, 19.184], [1.846, 2.337, 21.471], [3.551, 0.899, 19.497], [3.595, 2.662, 23.287], [3.595, 1.222, 21.762], [5.531, 4.883, 19.188], [7.096, 7.911, 23.288], [1.844, 5.063, 21.278], [1.846, 9.059, 22.862], [0.026, 3.694, 19.531], [1.488, 0.58, 17.562], [0.094, 6.473, 21.76], [5.346, 9.059, 22.863], [0.094, 1.223, 21.761], [1.845, 7.589, 21.47], [3.595, 10.353, 23.237], [2.131, 3.165, 18.313], [0.619, 2.565, 16.076], [1.861, 9.862, 19.164], [5.658, 0.794, 17.628], [7.094, 1.223, 21.762], [3.595, 6.474, 21.76], [5.358, 9.993, 19.146], [3.619, 1.578, 16.201], [1.854, 1.171, 15.8], [5.455, 1.264, 15.761], [3.266, 6.661, 16.04], [6.461, 2.856, 16.107], [3.76, 3.68, 14.13], [6.468, -0.006, 15.077], [8.693, 8.863, 17.389], [3.618, 2.077, 18.043], [5.803, 7.351, 12.629], [0.952, 4.955, 14.384], [8.828, 4.65, 14.682], [4.996, 3.186, 18.447], [6.69, 5.131, 15.394], [1.656, 8.141, 13.332], [10.046, 4.505, 13.177], [0.894, 5.606, 17.316], [8.053, 9.168, 15.143], [3.068, 5.729, 14.165], [3.576, 6.869, 12.208]]}, "notes_on_the_results": {"known_limit": "Where our DFT code holds a lanthanide's 4f shell in the core, it uses pslibrary's PAW files with an added f projector. That projector was set by agreement with VASP, so a repeat in VASP isn't wholly independent. "}, "run_times": ["melt and quench of 2 cells with the learned potential PET-MAD, 64 runs (164 atoms): 2,379 to 7,115 s each on 4 vCPUs (AMD EPYC, Intel Xeon).", "r²SCAN relaxation in our DFT code, 128 runs (164 atoms): 133 to 1,207 s each on 16 vCPUs (AMD EPYC, Intel Xeon).", "HSE06 single point in our DFT code, 4 runs (164 atoms): 446 to 975 s each on 16 vCPUs (AMD EPYC, Intel Xeon)."]}